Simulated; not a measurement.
{"formula": "Sr2MgAg3Ga4", "space_group": "P-4m2", "property": "relaxed structure and formation energy", "method": {"name": "r²SCAN", "program": "dft", "known_error": "On alloys and other crystals with few anions or none in our tests, it missed measured formation enthalpies by 0.05 eV per atom and volumes by 1.5% on average. Its competing phases and elements may have used any of our builds. Put on one zero, their energies agreed within 0.13 meV per atom in nine of ten, but about one magnetic run in fifty ended in another state."}, "notes": ["A learned potential took the relaxation's first steps, and DFT finished it. No distortion of lower symmetry was looked for, except any that an order of spins or orbitals brings, so the crystal may be unstable against one.", "The hull is built from a list of measured and predicted phases of these elements, in the same method. Most of those were relaxed by a learned potential and then loosely by DFT, which in a few left the potential's cell as it was.", "In our tests the cohesive energies of 22 transition metals missed by 0.4 eV per atom on average, and a compound carries its elements' errors in proportion.", "The states at the Fermi level are averaged over about 0.1 eV.", "A label such as Ag1 counts that element's sites, in the structure's order.", "The formation energy is relative to fcc Sr (ferromagnetic in r²SCAN, unlike the real metal; the moments lower that metal by about 8 meV per Sr atom), hcp Mg, fcc Ag and α-Ga.", "Our list of phases has no other structure of this formula, so none was compared."], "structure": {"cell": {"a": 4.415, "c": 11.416}, "sites": [["Sr", "2g", 0, 0.5, 0.2562], ["Mg", "1a", 0, 0, 0], ["Ag", "1b", 0.5, 0.5, 0], ["Ag", "2g", 0, 0.5, 0.6302], ["Ga", "1c", 0.5, 0.5, 0.5], ["Ga", "1d", 0, 0, 0.5], ["Ga", "2g", 0, 0.5, 0.8594]], "relaxed_in": "r²SCAN", "before_relaxation": {"source": "a calculated one from the Alexandria database", "space_group": "P-4m2", "cell": {"a": 4.397, "c": 11.802}, "sites": [["Sr", "2g", 0, 0.5, 0.2575], ["Mg", "1a", 0, 0, 0], ["Ag", "1b", 0.5, 0.5, 0], ["Ag", "2g", 0, 0.5, 0.6334], ["Ga", "1c", 0.5, 0.5, 0.5], ["Ga", "1d", 0, 0, 0.5], ["Ga", "2g", 0, 0.5, 0.8562]]}}, "values": {"formation_energy_eV_per_atom": -0.314, "energy_above_hull_meV_per_atom": 99, "cohesive_energy_eV_per_atom": 2.84, "band_gap_eV": 0.0, "states_at_fermi_level_per_eV_per_atom": 0.51, "unenhanced_sommerfeld_coefficient_mJ_per_K2_per_mol_of_atoms": 1.19, "density_g_per_cm3": 5.98, "volume_Å3_per_atom": 22.26, "magnetic_order": "none", "dimensions_of_bonding": 3, "is_polar": false, "nearest_neighbours_Å": {"Ag–Ga": 2.62, "Mg–Ga": 2.73, "Sr–Ag": 3.38}, "neighbours": {"Sr": "6 Ag (4 at 3.38 and 2 at 3.66 Å), 8 Ga (4 at 3.39 and 4 at 3.55 Å) and 2 Mg at 3.66 Å", "Mg": "4 Ga at 2.73 Å, 4 Ag at 3.12 Å and 4 Sr at 3.66 Å [distorted cuboctahedron]", "Ag1": "4 Ga at 2.73 Å, 4 Mg at 3.12 Å and 4 Sr at 3.66 Å [distorted cuboctahedron]", "Ag2": "5 Ga (1 at 2.62 and 4 at 2.66 Å) and 4 Sr at 3.38 Å", "Ga1 and Ga2": "4 Ag at 2.66 Å, 4 Ga at 3.12 Å and 4 Sr at 3.55 Å [distorted cuboctahedron]", "Ga3": "3 Ag (1 at 2.62 and 2 at 2.73 Å), 2 Mg at 2.73 Å and 4 Sr at 3.39 Å"}, "lowest_mixture_of_other_formulas": [{"formula": "SrGa2", "space_group": "P6/mmm", "share_of_atoms": 0.6, "formation_energy_eV_per_atom": -0.602, "structure_is_from": "the Materials Project"}, {"formula": "MgAg3", "space_group": "Cmcm", "share_of_atoms": 0.4, "formation_energy_eV_per_atom": -0.13, "structure_is_by_analogy": true}], "energy_above_that_mixture_meV_per_atom": 99}, "notes_on_the_results": {"notes": ["No lower state came from starting with parallel spins."]}, "run_times": {"relaxation_and_ground_state": ["The learned potential PET-MAD, first guess at the structure, which DFT may not use (10 atoms): 15 s on 4 vCPUs (AMD EPYC).", "r²SCAN single point, 5 runs (10 atoms): from 14 s (144 k-points, light settings) to 27 s (384 k-points) on 4 vCPUs (AMD EPYC), summing to 1.8 min.", "r²SCAN relaxation (10 atoms, 196 k-points, 5 steps): 13 s on 16 vCPUs (AMD EPYC).", "r²SCAN single point with band energies (10 atoms, 196 k-points, bands at 121 k-points): 17 s on 16 vCPUs (AMD EPYC).", "Together these used 16 vCPU-minutes."]}}